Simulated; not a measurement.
{"formula": "LaY2Ga4", "space_group": "Immm", "property": "plasma frequency and Fermi velocity", "method": {"name": "r²SCAN", "program": "The DFT code and BoltzTraP2 26.3.1", "known_error": "In our tests on 28 metals, its plasma frequencies missed the measured ones by 13% in the median and were mostly too high, most of all in the magnets Fe and FeSn, at 1.7 and 2.6 times the measured."}, "notes": ["BoltzTraP2 interpolated the bands from 214 irreducible k-points. The sums over the Fermi surface are at 300 K, without spin–orbit coupling. The plasma frequency is Drude's, unscreened. All electrons are taken to have one mean free path λ, which isn't calculated. Correlations that make electrons heavier are left out."], "structure": {"cell": {"a": 4.167, "b": 4.404, "c": 18.269}, "sites": [["La", "2a", 0, 0, 0], ["Y", "4j", 0.5, 0, 0.1844], ["Ga", "4i", 0, 0, 0.4313], ["Ga", "4j", 0.5, 0, 0.3519]], "relaxed_in": "r²SCAN", "starting_structure": "a calculated one from the Alexandria database"}, "values": {"plasma_frequency_eV": 2.87, "rms_fermi_velocity_1e5_m_per_s": 3.7, "resistivity_times_mean_free_path_1e-16_ohm_m2": 23.9, "lowest_plasma_frequency_eV": 2.06, "highest_plasma_frequency_eV": 3.7, "resistivity_times_mean_free_path_along_best_axis_1e-16_ohm_m2": 15.0, "resistivity_times_mean_free_path_along_worst_axis_1e-16_ohm_m2": 40.7}, "ground_state": {"method": "r²SCAN", "program": "dft", "energy_above_hull_meV_per_atom": 7, "magnetic_order": "none"}, "notes_on_the_results": {"notes": ["The plasma frequency is 3.70 eV along a, 2.61 along b and 2.06 along c, with a root mean square of 2.87. On their own k-mesh, these sums have 0.55 states per eV and atom at the Fermi level.", "The resistivity times λ is 15.0 × 10⁻¹⁶ Ω m² along a, 29.1 along b and 40.7 along c, with a harmonic mean of 23.9."]}, "run_times": {"this_property": ["r²SCAN single point with band energies (7 atoms, 320 k-points, bands at 93 k-points): 15 s on 4 vCPUs (AMD EPYC).", "r²SCAN single point with band energies, 2 runs (7 atoms, 320 k-points): 10 s (bands at 214 k-points) and 11 s (bands at 320 k-points) on 16 vCPUs (AMD EPYC).", "BoltzTraP2, band interpolation and Boltzmann transport, 2 runs (7 atoms, 7 bands): 2 s (93 irreducible k-points) and 2 s (214 irreducible k-points) on 4 vCPUs (AMD EPYC).", "Together these used 6.9 vCPU-minutes."]}}